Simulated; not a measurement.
{"material": "amorphous SiO₂/largely crystalline HfO₂ with an oxide layer of 75% P and 25% Ba", "family": "dipole layers between amorphous silica and largely crystalline hafnia", "design": {"dopant": "P", "codopant": "Ba", "share": 25}, "added_cations_1e14_per_cm2": {"Ba": 1.81, "P": 5.44}, "method": "Learned potentials made this structure. NEP89 quenched the two films, and PET-MAD relaxed them, and then, with every mass set to 25 u, melted the middle of the stack at 5000 K, held it at 3200 K for 4.5 ps, cooled it to 1400 K in 9 ps and then to 100 K, and relaxed it. r²SCAN at 500 eV (PAW, Γ point, dipole correction) then relaxed it for up to 12 steps, towards 0.12 eV/Å. Atoms tagged 0 stayed where the potentials put them, and those tagged 2 moved as one body. The undoped stacks' and crystalline oxides' values were calculated beforehand in the DFT code, with the same PAW files. A threshold shift is the vacuum step of a blank, which is the same stack with a layer of HfO₂, less this stack's. In trials with P alone, no chain of bonds joined the silica to the hafnia in 3 of 16 cells. The shift of such a cell is that of two separate faces with the oxide between them, and not of a bonded gate stack.", "check_against_measurements": "This method missed its check: for six elements, differences between mean shifts were 0.32 V off, where 0.25 was allowed and predicting no change gives 0.44. That supports a large change's direction, and not its size. The other quantities are unchecked. No measured shift was compared for Ba. No measured shift was compared for P.", "limits": "There is no silicon channel, gate metal or fixed charge, and the layer was put at the interface by hand. The potentials have no explicit long-range electrostatics. PET-MAD's energies favour large dipoles more than r²SCAN's do, so it probably exaggerates differences between layers. The slab's free faces can set its gap. The melt's height is fixed by an assumed volume for each oxide, which the added thickness mostly repeats.", "note": "This is one small glass. Its step scatters from glass to glass by 0.6 to 1.2 V, depending on the layer, so only the mean of many is a prediction. A state's shares are as the DFT code divides it among the atoms, and another division would give other shares.", "zero_of_the_shifts": "The blank only adds HfO₂ to HfO₂, which should shift nothing, yet its vacuum step lies 0.26 ± 0.05 V from that of the stack with no layer, for an unknown cause. So the zero of these shifts is unsure by about that much, and those from the blank were mostly more negative than the measured ones.", "threshold_shift_of_all_cells_V": {"mean": -0.817, "standard_error": 0.097, "cells": 127, "mean_from_the_stack_with_no_layer": -0.553}, "r2SCAN": {"vacuum_step_hafnia_less_silica_eV": -0.746, "slab_gap_eV": 3.521, "highest_filled_state_shares": {"O": 0.93, "Si": 0.06, "Hf": 0.0, "Ba": 0.01, "P": 0.0}, "lowest_empty_state_shares": {"O": 0.4, "Si": 0.0, "Hf": 0.59, "Ba": 0.0, "P": 0.01}, "threshold_shift_V": -1.109, "largest_force_left_eV_per_angstrom": 0.103, "dopants": {"Ba": {"effective_coordination_number": 4.4, "oxygen_bond_angstrom": 2.673, "share_of_its_oxygens_on_Si": 0.22, "share_of_its_oxygens_on_Hf": 0.33}, "P": {"effective_coordination_number": 3.88, "oxygen_bond_angstrom": 1.536, "share_of_its_oxygens_on_Si": 0.05, "share_of_its_oxygens_on_Hf": 0.68}}, "Si_O_Si_bridges": 47, "oxygens_on_one_Si": 2, "O_O_bonds": 0}, "structure_from_the_learned_potentials": {"cell_angstrom": [10.5, 10.5, 30.0], "elements": "O O O O O O O O O O Si O O Si O Si O Si Si Si O O Si O Si Si O O O O O O O O O Si Si Si Si O O O O Si Si Si Si O O O O O O Si O Si Si Si O Si Si O O O Si O O O O O O O Hf O O Hf O O O Hf Hf O Hf O Hf Hf Hf Hf O Hf O O Hf O O O Hf Hf Hf O O O O O O O O O O O O Hf Hf O Hf Hf O O O Hf O O Hf O O O O O Hf O O O O O O Hf O O Hf O O O O Hf O Ba O O P O O P O P O O Ba P O O O O P P O O O O O", "tags": "0000001010011001100101110011100000010111111100110101001010111010101111111112112222111122112121221122222111122212112212111111212121221221221122221111111111111111111111111", "positions_angstrom": [[5.554, 1.892, 6.094], [6.562, 4.452, 5.586], [10.26, 9.547, 7.531], [0.335, 1.472, 8.65], [4.855, 10.169, 7.458], [3.696, 0.195, 5.118], [9.577, 4.351, 11.447], [0.95, 10.071, 5.204], [2.007, 9.238, 12.316], [6.982, 8.707, 7.559], [5.445, 3.518, 6.388], [3.601, 7.651, 13.526], [4.785, 1.155, 11.174], [2.313, 3.588, 6.022], [0.058, 5.784, 7.797], [3.6, 6.96, 9.384], [2.879, 5.532, 12.089], [0.138, 5.9, 6.182], [1.889, 1.726, 8.254], [3.967, 6.721, 12.251], [4.656, 7.613, 8.363], [2.035, 7.084, 8.948], [3.421, 9.207, 13.106], [7.936, 3.642, 9.453], [2.177, 0.62, 5.578], [10.296, 10.442, 8.86], [7.032, 4.076, 11.881], [1.95, 1.121, 11.615], [8.674, 1.982, 11.448], [8.821, 9.131, 5.501], [3.919, 3.954, 5.93], [5.776, 3.847, 7.978], [0.394, 7.495, 5.832], [2.238, 0.575, 7.186], [6.264, 9.827, 5.318], [5.66, 10.278, 11.246], [7.304, 8.705, 5.946], [3.293, 1.712, 10.891], [0.759, 6.079, 9.234], [0.607, 4.298, 18.008], [8.856, 0.031, 9.609], [6.455, 5.734, 9.968], [3.832, 7.591, 10.867], [2.833, 4.684, 10.684], [7.601, 5.665, 6.028], [6.919, 4.729, 8.782], [8.666, 0.389, 11.195], [4.839, 9.491, 12.38], [7.612, 5.646, 7.65], [3.846, 5.357, 9.607], [9.173, 5.46, 5.581], [10.003, 10.332, 11.94], [2.057, 3.175, 7.569], [10.387, 9.056, 5.988], [0.915, 9.816, 9.901], [5.102, 0.3, 5.974], [6.754, 5.663, 11.574], [5.566, 8.991, 8.324], [1.387, 4.728, 9.96], [1.062, 10.238, 11.469], [8.293, 3.47, 11.028], [7.103, 7.134, 5.491], [5.48, 6.177, 12.41], [1.957, 2.213, 5.155], [9.68, 6.002, 11.773], [1.336, 4.87, 5.672], [5.724, 9.516, 9.831], [8.097, 6.499, 11.919], [3.305, 3.268, 11.228], [10.221, 6.657, 10.337], [3.04, 1.534, 9.33], [7.208, 10.413, 11.712], [3.977, 10.334, 17.911], [9.86, 10.327, 16.659], [8.033, 0.856, 19.006], [1.26, 7.249, 23.35], [2.776, 6.629, 18.985], [5.69, 5.852, 19.035], [8.26, 5.884, 24.826], [10.01, 4.584, 24.455], [4.763, 2.0, 23.353], [4.763, 5.881, 24.822], [1.32, 8.089, 19.482], [8.324, 1.824, 21.301], [9.04, 1.516, 17.461], [5.383, 8.199, 19.581], [6.508, 9.833, 24.452], [6.513, 4.588, 24.453], [3.43, 4.045, 18.56], [2.895, 0.384, 20.827], [6.509, 8.36, 23.06], [2.99, 1.272, 19.006], [1.26, 1.998, 23.354], [1.55, 7.127, 21.182], [1.259, 8.689, 24.875], [8.258, 0.631, 24.829], [3.857, 6.396, 17.328], [9.896, 0.685, 20.626], [10.008, 9.835, 24.453], [3.011, 3.11, 23.068], [10.011, 3.11, 23.067], [8.257, 8.69, 24.872], [4.764, 3.44, 24.879], [5.115, 5.084, 16.589], [1.304, 1.71, 21.132], [9.73, 5.248, 16.086], [4.653, 1.499, 21.213], [4.757, 0.631, 24.825], [10.01, 8.36, 23.063], [3.01, 8.361, 23.063], [5.636, 10.242, 16.564], [8.26, 7.248, 23.348], [2.916, 5.58, 20.798], [2.287, 9.205, 17.445], [4.759, 7.249, 23.348], [3.012, 4.584, 24.455], [0.01, 1.706, 18.923], [1.261, 5.88, 24.823], [3.187, 1.061, 16.39], [6.195, 5.196, 20.902], [1.556, 4.25, 20.62], [5.541, 2.03, 17.381], [1.65, 2.966, 19.197], [0.977, 9.838, 20.358], [8.261, 3.441, 24.879], [4.889, 7.063, 21.173], [10.008, 5.832, 22.867], [5.571, 10.244, 19.4], [8.26, 1.998, 23.355], [3.396, 9.16, 19.775], [1.26, 3.438, 24.882], [3.003, 0.582, 22.868], [4.522, 4.444, 21.244], [3.01, 5.833, 22.869], [10.006, 0.582, 22.87], [5.318, 3.902, 18.171], [4.76, 8.689, 24.876], [6.508, 0.583, 22.869], [6.564, 1.34, 20.426], [6.462, 3.335, 19.836], [1.257, 0.63, 24.827], [6.512, 5.832, 22.865], [6.513, 3.111, 23.066], [3.009, 9.836, 24.453], [7.401, 8.174, 19.038], [8.402, 7.398, 16.439], [0.992, 8.978, 15.251], [2.905, 2.29, 14.156], [6.042, 1.158, 16.192], [5.169, 1.539, 14.915], [8.644, 3.622, 17.753], [1.542, 8.24, 16.484], [7.498, 1.409, 15.947], [10.14, 10.014, 15.141], [4.776, 8.113, 17.683], [2.521, 7.144, 16.017], [0.625, 3.638, 13.772], [8.49, 8.083, 20.151], [9.794, 7.633, 19.525], [7.935, 7.012, 21.124], [0.116, 0.686, 14.382], [10.306, 2.783, 16.218], [9.939, 4.08, 17.012], [3.553, 1.222, 14.927], [0.474, 7.664, 17.389], [3.41, 10.273, 14.341], [9.057, 9.086, 14.675], [0.043, 6.074, 13.066], [8.656, 9.452, 20.821]]}, "structure_after_r2SCAN": {"cell_angstrom": [10.5, 10.5, 30.0], "elements": "O O O O O O O O O O Si O O Si O Si O Si Si Si O O Si O Si Si O O O O O O O O O Si Si Si Si O O O O Si Si Si Si O O O O O O Si O Si Si Si O Si Si O O O Si O O O O O O O Hf O O Hf O O O Hf Hf O Hf O Hf Hf Hf Hf O Hf O O Hf O O O Hf Hf Hf O O O O O O O O O O O O Hf Hf O Hf Hf O O O Hf O O Hf O O O O O Hf O O O O O O Hf O O Hf O O O O Hf O Ba O O P O O P O P O O Ba P O O O O P P O O O O O", "tags": "0000001010011001100101110011100000010111111100110101001010111010101111111112112222111122112121221122222111122212112212111111212121221221221122221111111111111111111111111", "positions_angstrom": [[5.554, 1.892, 6.094], [6.562, 4.452, 5.586], [10.26, 9.547, 7.531], [0.335, 1.472, 8.65], [4.855, 10.169, 7.458], [3.696, 0.195, 5.118], [9.568, 4.342, 11.425], [0.95, 10.071, 5.204], [1.968, 9.236, 12.391], [6.982, 8.707, 7.559], [5.445, 3.518, 6.388], [3.609, 7.666, 13.558], [4.818, 1.175, 11.136], [2.313, 3.588, 6.022], [0.058, 5.784, 7.797], [3.605, 6.964, 9.399], [2.906, 5.541, 12.102], [0.138, 5.9, 6.182], [1.889, 1.726, 8.254], [3.973, 6.743, 12.267], [4.656, 7.613, 8.363], [2.042, 7.084, 8.945], [3.391, 9.228, 13.174], [7.93, 3.636, 9.443], [2.177, 0.62, 5.578], [10.296, 10.442, 8.86], [7.028, 4.083, 11.877], [1.991, 1.08, 11.597], [8.637, 1.977, 11.431], [8.821, 9.131, 5.501], [3.919, 3.954, 5.93], [5.776, 3.847, 7.978], [0.394, 7.495, 5.832], [2.238, 0.575, 7.186], [6.264, 9.827, 5.318], [5.651, 10.276, 11.257], [7.304, 8.705, 5.946], [3.313, 1.712, 10.881], [0.772, 6.075, 9.232], [0.176, 4.834, 18.08], [8.868, 0.019, 9.632], [6.445, 5.728, 9.964], [3.829, 7.609, 10.88], [2.837, 4.687, 10.71], [7.601, 5.665, 6.028], [6.919, 4.729, 8.782], [8.665, 0.381, 11.217], [4.784, 9.556, 12.41], [7.612, 5.646, 7.65], [3.849, 5.364, 9.63], [9.173, 5.46, 5.581], [10.017, 10.374, 11.988], [2.057, 3.175, 7.569], [10.387, 9.056, 5.988], [0.9, 9.802, 9.916], [5.102, 0.3, 5.974], [6.756, 5.672, 11.569], [5.566, 8.991, 8.324], [1.398, 4.732, 9.967], [1.065, 10.226, 11.482], [8.28, 3.47, 11.019], [7.103, 7.134, 5.491], [5.497, 6.213, 12.414], [1.957, 2.213, 5.155], [9.689, 5.992, 11.753], [1.336, 4.87, 5.672], [5.71, 9.507, 9.841], [8.109, 6.493, 11.878], [3.302, 3.264, 11.235], [10.225, 6.656, 10.322], [3.045, 1.538, 9.321], [7.205, 10.384, 11.722], [3.539, 10.802, 18.251], [9.509, 10.921, 16.973], [7.553, 1.484, 19.286], [0.727, 7.793, 23.711], [2.32, 7.187, 19.372], [5.169, 6.407, 19.427], [7.726, 6.427, 25.187], [9.477, 5.128, 24.816], [4.229, 2.544, 23.714], [4.229, 6.424, 25.183], [0.82, 8.662, 19.82], [7.806, 2.378, 21.648], [8.625, 2.077, 17.774], [4.856, 8.721, 19.99], [5.975, 10.377, 24.813], [5.979, 5.131, 24.814], [3.081, 4.683, 18.507], [2.383, 1.019, 21.158], [5.975, 8.904, 23.421], [2.541, 1.844, 19.25], [0.726, 2.542, 23.715], [1.002, 7.684, 21.532], [0.725, 9.233, 25.236], [7.725, 1.175, 25.19], [3.434, 6.843, 17.725], [9.443, 1.311, 20.976], [9.475, 10.378, 24.814], [2.478, 3.654, 23.43], [9.477, 3.654, 23.428], [7.724, 9.234, 25.233], [4.23, 3.984, 25.24], [4.95, 5.824, 16.923], [0.781, 2.264, 21.522], [9.115, 5.868, 16.356], [4.148, 2.06, 21.56], [4.223, 1.175, 25.186], [9.477, 8.904, 23.424], [2.477, 8.905, 23.424], [5.325, 10.716, 17.046], [7.726, 7.792, 23.709], [2.404, 6.185, 21.182], [1.769, 9.705, 17.913], [4.226, 7.792, 23.709], [2.478, 5.128, 24.816], [-0.407, 2.316, 19.219], [0.727, 6.423, 25.184], [2.857, 1.122, 16.453], [5.63, 5.67, 21.267], [1.177, 4.765, 20.735], [5.064, 2.626, 17.444], [1.245, 3.571, 19.272], [0.46, 10.425, 20.65], [7.728, 3.985, 25.24], [4.322, 7.56, 21.556], [9.474, 6.375, 23.228], [5.093, 10.792, 19.755], [7.727, 2.542, 23.716], [2.919, 9.744, 20.203], [0.726, 3.982, 25.244], [2.469, 1.126, 23.229], [3.956, 4.945, 21.566], [2.477, 6.377, 23.23], [9.472, 1.126, 23.231], [5.025, 4.454, 18.336], [4.226, 9.232, 25.237], [5.974, 1.126, 23.23], [6.068, 1.866, 20.761], [5.924, 3.857, 20.122], [0.724, 1.174, 25.188], [5.978, 6.376, 23.226], [5.979, 3.655, 23.427], [2.475, 10.38, 24.814], [6.873, 8.754, 19.437], [7.8, 7.961, 16.926], [0.628, 9.525, 15.629], [2.625, 2.213, 14.161], [5.674, 1.573, 16.472], [4.889, 1.688, 15.09], [8.192, 4.16, 18.011], [1.11, 8.746, 16.871], [7.126, 1.853, 16.244], [9.733, 10.474, 15.486], [4.241, 8.659, 18.114], [2.149, 7.71, 16.405], [0.344, 3.592, 13.873], [7.981, 8.704, 20.528], [9.271, 8.265, 19.856], [7.456, 7.637, 21.512], [-0.381, 1.084, 14.587], [9.745, 3.363, 16.349], [9.422, 4.653, 17.163], [3.322, 1.235, 15.008], [0.013, 8.134, 17.713], [3.356, 10.265, 14.448], [8.66, 9.5, 15.116], [0.054, 6.046, 13.043], [8.142, 10.087, 21.162]]}, "run_times": ["melt and quench of 2 cells with the learned potential PET-MAD, 64 runs (169 atoms): 2,009 to 7,471 s each on 4 vCPUs (AMD EPYC, Intel Xeon).", "r²SCAN relaxation, 128 runs (169 atoms): 152 to 1,384 s each on 16 vCPUs (AMD EPYC, Intel Xeon).", "HSE06 single point, 4 runs (169 atoms): 619 to 763 s each on 16 vCPUs (AMD EPYC)."]}